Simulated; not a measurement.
{"formula": "EuAcAl3O7", "space_group": "P2_1", "property": "magnetic ordering temperature, exchange couplings and magnons", "method": {"name": "r²SCAN+U (U = 5.4 eV on Eu) linear response, with a classical Monte Carlo", "program": "The DFT code and UppASD 6.0.2", "known_error": "It gave 0.5 to 2.9 times the measured one, and came within a quarter for none."}, "notes": ["These values belong to the calculated collinear order, which may well not be the real one, and another order would have others.", "The spins are turned slightly, with all the electrons free to relax, and the energy is mapped on E = −Σ J e·e over pairs of unit vectors, so a positive J favours parallel spins.", "The Curie–Weiss temperature is much rougher than an ordering temperature, and can have the wrong sign where couplings compete.", "A coupling's neighbours are the number of such pairs that an atom of its first site has, on average.", "With the same couplings, quantum spins S would have mean-field and Curie–Weiss temperatures (S + 1)/S times as large as these classical ones.", "The model leaves out the spins' dipolar energy, which matters where they order at a few kelvin.", "With a U the couplings and magnons may still be too strong. Classical spins order too low, which can hide that in the temperature.", "The values leave out spin–orbit coupling.", "The remaining notes are on the crystal's structure and ground state.", "r²SCAN can make the volume of a compound of divalent Eu 5% too small.", "r²SCAN puts europium's filled 4f states too high, so the real gap may be much wider than r²SCAN's.", "r²SCAN can choose the wrong magnetic order, or give one to a crystal that really has none."], "caution": "The crystal's structure or ground state is in some doubt; see the notes after the results.", "values": {"curie_temperature_K": 0.37, "mean_field_temperature_K": 0.94, "curie_weiss_temperature_K": 0.94, "model_keeps_the_order": true, "magnon_bandwidth_meV": 0.14, "spin_wave_stiffness_meV_Å2": 0.14, "exchange_stiffness_pJ_per_m": 0.0, "mean_spins_with_what_they_induce_μB": {"Eu": 7.0}, "chief_couplings": [{"pair": "Eu–Eu", "distance_Å": 4.19, "neighbours": 2, "J_meV": 0.11}]}, "structure": {"cell": {"a": 5.302, "b": 7.955, "c": 7.944, "beta": 90.35}, "sites": [["Eu", "2a", 0.0132, 0, 0.4185], ["Al", "2a", 0.4628, 0.4797, 0.8874], ["Al", "2a", 0.4653, 0.1943, 0.6025], ["Al", "2a", 0.4998, 0.3368, 0.2458], ["Ac", "2a", 0.0055, 0.6751, 0.0943], ["O", "2a", 0.2078, 0.6925, 0.3863], ["O", "2a", 0.2103, 0.9738, 0.1045], ["O", "2a", 0.3099, 0.4155, 0.0775], ["O", "2a", 0.3171, 0.675, 0.8451], ["O", "2a", 0.3177, 0.0058, 0.6746], ["O", "2a", 0.3235, 0.2444, 0.4078], ["O", "2a", 0.332, 0.342, 0.7405]], "relaxed_in": "r²SCAN", "starting_structure": "a guess, made by putting other elements into another crystal's structure, and relaxing or resizing it with learned potentials"}, "ground_state": {"method": "r²SCAN", "program": "dft", "energy_above_hull_meV_per_atom": 0, "magnetic_order": "ferromagnetic", "kind_of_order_is_decided_in_this_method": false}, "notes_on_the_results": {"notes": ["Europium's couplings are weak, so they can be sensitive to the PAW data, to the U, and to the orbitals on which that acts, which here are orthogonalised pseudo-atomic ones.", "In this calculation it is an insulator.", "All of one atom's couplings add up to: Eu +0.24 meV. The model fades them out between 7 and 14 Å, and each sum is of the faded ones, though the chief couplings are given whole.", "In the model this order is stable against every small turn, so no spiral, canting or other order lies lower.", "The magnons are from linear spin-wave theory without anisotropy. Their stiffness is the geometric mean of three principal values that run from 0.05 to 0.59 meV Å².", "The response is on a k-mesh of 54 points, with a smearing of 0.05 eV.", "The remaining notes are on the crystal's structure and ground state.", "The magnetic order is undecided, since the lowest states are too close to rank with confidence."]}, "run_times": {"this_property": ["r²SCAN+U single point (24 atoms, 48 k-points, spin-polarised, light settings): 43 s on 16 vCPUs (Intel Xeon).", "r²SCAN+U single point with exchange couplings (24 atoms, 54 k-points, spin-polarised): 7.3 min on 16 vCPUs (Intel Xeon).", "UppASD, classical Heisenberg Monte Carlo temperature scan with the model's ground state and spin waves (2 spins and 70 couplings per cell, supercells of some thousands of spins): 2.0 min on 2 vCPUs (AMD EPYC).", "Together these used 2.2 vCPU-hours."]}}